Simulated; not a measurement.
{"formula": "CsYHgI6", "space_group": "C2", "property": "Bader charges", "method": {"name": "r²SCAN+rVV10, with Bader's analysis of the density", "program": "our DFT code", "known_error": "In our tests on over 100 crystals, our DFT code's and VASP's mean charges of an element differed by 0.01 e in the median, and by about 0.3 e at most, in perchlorates, where our DFT code's match a calculation with all the electrons."}, "notes": ["Sites are numbered by element in the order of the structure's list, and are given only where an element's atoms differ by 0.05 e or more.", "A Bader charge is not an oxidation state: in a salt it's usually smaller, and in an alloy it also counts how the atoms share the space.", "Our own script averages the atoms' charges, and gives any maximum of the density on a bond between two like atoms of a non-metal or metalloid to those atoms.", "The values leave out spin–orbit coupling.", "The remaining notes are on the crystal's structure and ground state.", "The gap of a halide in r²SCAN+rVV10 is typically 25 to 35% too narrow, by our tests.", "With spin–orbit coupling a gap in r²SCAN+rVV10 is usually too narrow, so it needn't be nearer the real one than the gap without."], "values": {"mean_charges_e": {"Cs": 0.84, "Y": 1.98, "Hg": 0.5, "I": -0.55}, "charges_of_unlike_sites_e": {"I1": -0.59, "I2": -0.4, "I3": -0.68}, "mean_basin_volumes_Å3": {"Cs": 42.1, "Y": 16.2, "Hg": 25.3, "I": 53.8}}, "structure": {"cell": {"a": 7.613, "b": 14.372, "c": 7.947, "beta": 97.61}, "sites": [["Cs", "2a", 0, 0, 0], ["Y", "2b", 0, 0.3328, 0.5], ["Hg", "2b", 0, 0.6402, 0.5], ["I", "4c", 0.156, 0.4863, 0.3062], ["I", "4c", 0.2045, 0.1952, 0.2897], ["I", "4c", 0.2189, 0.7897, 0.2173]], "relaxed_in": "r²SCAN+rVV10", "starting_structure": "a calculated one from the Alexandria database"}, "ground_state": {"method": "r²SCAN+rVV10", "program": "our DFT code", "energy_above_hull_meV_per_atom": 64, "magnetic_order": "none"}, "notes_on_the_results": {"notes": ["The basins leave out 6% of the cell, where the density is under 0.001 electrons per bohr³."]}, "run_times": {"this_property": ["Our DFT code, r²SCAN+rVV10 single point with Bader charges (9 atoms, 96 k-points): 1.7 min on 4 vCPUs (Intel Xeon)."]}}